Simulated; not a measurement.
{"formula": "TlAg2AuBr8", "space_group": "P-1", "property": "Mössbauer parameters", "of": {"nucleus": "197Au"}, "method": {"name": "r²SCAN+rVV10", "program": "dft", "known_error": "Those of linear gold(I) were 11 to 38% too small, and those of square-planar gold(III) up to 1.9 mm/s off, most of all where the measured one is near zero."}, "notes": ["Spin–orbit coupling is left out, which can move the gradients at and beside Tl and Au. In our tests it moved some heavy elements' by next to nothing, and Bi's in Bi₂Se₃ by over half.", "The remaining notes are on the crystal's structure and ground state.", "r²SCAN+rVV10 puts Cu's and Ag's filled d levels too high, so such a compound's gap is typically 1 to 2 eV too narrow, and can close."], "values": {"sites": {"Au": {"isomer_shift_mm_per_s": null, "quadrupole_splitting_mm_per_s": -0.57, "Vzz_1e21_V_per_m2": -5.24, "asymmetry": 0.41, "Vzz_axis": "at 86° to its shortest bond (to Br)"}}}, "structure": {"cell": {"a": 6.748, "b": 6.563, "c": 8.494, "alpha": 96.95, "beta": 96.25, "gamma": 106.53}, "sites": [["Tl", "1a", 0, 0, 0], ["Ag", "2i", 0.457, 0.6994, 0.1804], ["Au", "1b", 0, 0, 0.5], ["Br", "2i", 0.0652, 0.7056, 0.1773], ["Br", "2i", 0.1208, 0.8013, 0.6994], ["Br", "2i", 0.3566, 0.2509, 0.525], ["Br", "2i", 0.4075, 0.2451, 0.0956]], "relaxed_in": "r²SCAN+rVV10", "starting_structure": "a calculated one from the Alexandria database"}, "ground_state": {"method": "r²SCAN+rVV10", "program": "dft", "energy_above_hull_meV_per_atom": 28, "magnetic_order": "none"}, "notes_on_the_results": {"notes": ["The parameters are for atoms at rest. Velocities are for the γ ray of 77.3 keV. The splitting has the sign of eQVzz, for the ground level's tabulated quadrupole moment Q of +547 mb (Stone, IAEA, INDC(NDS)-0833, 2021).", "At Au the isomer shift comes out as −0.04 mm/s.", "By Löwdin's projections in the DFT code, Au's d orbitals hold 9.38 electrons, and dxy + dx²−y² − (dxz + dyz)/2 − dz² is −0.50, with z along the axis of Vzz. These counts move charge from anions to cations, so they compare only between sites with like neighbours, and to about 0.03 electron. A positive imbalance makes Vzz more positive, but uneven p orbitals, which aren't counted, often outweigh it.", "The isomer shift is against a source in Pt, from the density at the nucleus by a straight line that is fitted to the measured shifts of 12 sites. It misses those by nearly a fifth of their range, so the shift isn't given as a value."]}, "run_times": {"this_property": ["r²SCAN+rVV10 single point with electric field gradients (12 atoms, 120 k-points): 79 s on 4 vCPUs (Intel Xeon).", "r²SCAN+rVV10 single point (12 atoms, 120 k-points): 12 s on 16 vCPUs (AMD EPYC).", "Together these used 8.5 vCPU-minutes."]}}